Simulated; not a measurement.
{"formula": "Ba3GeTe4", "space_group": "Pmn2_1", "property": "phonon spectrum", "method": {"name": "harmonic phonons by finite displacements in r²SCAN+rVV10", "program": "Our DFT code for the forces and phonopy 4.13 for the interpolation, with our own scripts for the force constants and sums", "known_error": "In our tests of r²SCAN, 11 of 136 crystals with a measured structure had an imaginary mode, and in 7 crystals whose lowest mode was at 20i to 73i cm⁻¹, VASP's lay within 9 cm⁻¹ of it."}, "notes": ["The force constants are from frozen waves at 8 distinct wavevectors, on a superlattice that is at least 13 Å across.", "The LO–TO splitting is from Born charges and ε∞ found by perturbation theory in our DFT code with r²SCAN.", "The optical frequencies at Γ are without the shift of the longitudinal modes.", "The zone's boundary is listed only where a wave doubles the cell.", "The dispersion's lines are in the reciprocal axes of the conventional cell, and run from Γ up to the wave that doubles the primitive cell. A point with * is interpolated, which is least sure for the lowest branches, and can make a real mode imaginary. At ζ = 0 the longitudinal modes have their shift for that direction.", "A negative frequency is an imaginary one.", "Wavevectors q are in the reciprocal axes of the conventional cell.", "The values leave out spin–orbit coupling.", "The remaining notes are on the crystal's structure and ground state.", "The gap in r²SCAN+rVV10 is typically 20 to 30% too narrow, by our tests.", "With spin–orbit coupling a gap in r²SCAN+rVV10 is usually too narrow, so it needn't be nearer the real one than the gap without."], "caution": "Some of these results are doubtful; see the notes after them.", "structure": {"cell": {"a": 13.615, "b": 6.938, "c": 6.938}, "sites": [["Ba", "2a", 0, 0.2459, 0], ["Ba", "4b", 0.25, 0.2478, 0.4992], ["Ge", "2a", 0, 0.7897, 0.4559], ["Te", "2a", 0, 0.1851, 0.4959], ["Te", "2a", 0, 0.7506, 0.0604], ["Te", "4b", 0.2376, 0.7482, 0.4983]], "relaxed_in": "r²SCAN+rVV10", "starting_structure": "a calculated one from the Alexandria database"}, "values": {"has_imaginary_modes": true, "most_imaginary_frequency_cm-1": -37, "most_imaginary_at": "q = (0, 1/2, 1/2)", "highest_frequency_cm-1": 170, "optical_frequencies_at_gamma_cm-1": [-33, -20, 24, 27, 28, 28, 37, 37, 38, 38, 39, 45, 53, 53, 53, 56, 62, 63, 65, 71, 73, 82, 82, 94, 101, 106, 106, 106, 108, 108, 108, 109, 110, 111, 111, 113, 114, 114, 120, 123, 126, 153, 154, 162, 163], "highest_longitudinal_frequency_at_gamma_cm-1": 170, "frequencies_at_zone_boundary_cm-1": {"q = (0, 1/2, 1/2)": [-37, -37, 34, 34, 37, 37, 45, 45, 53, 53, 69, 69, 73, 73, 73, 73, 75, 75, 76, 76, 84, 84, 85, 85, 89, 89, 90, 90, 95, 95, 99, 99, 103, 103, 106, 106, 110, 110, 112, 112, 117, 117, 125, 125, 166, 166, 167, 167], "q = (0, 1/2, 0)": [-37, -34, 20, 21, 28, 36, 37, 37, 42, 43, 43, 48, 53, 53, 57, 60, 69, 71, 73, 73, 78, 80, 88, 88, 90, 91, 92, 93, 98, 98, 99, 100, 108, 108, 109, 110, 111, 112, 113, 113, 114, 117, 124, 126, 158, 158, 167, 170], "q = (0, 0, 1/2)": [-36, -36, 24, 24, 29, 29, 37, 37, 43, 43, 45, 45, 55, 55, 57, 57, 70, 70, 73, 73, 79, 79, 88, 88, 91, 91, 92, 92, 98, 98, 99, 99, 109, 109, 110, 110, 111, 111, 113, 113, 115, 115, 125, 125, 158, 158, 168, 168], "q = (1/2, 1/2, 1/2)": [-24, -24, 33, 33, 43, 43, 52, 52, 56, 56, 62, 62, 67, 67, 75, 75, 75, 75, 77, 77, 85, 85, 87, 87, 88, 88, 90, 90, 90, 90, 101, 101, 101, 101, 102, 102, 111, 111, 114, 114, 122, 122, 123, 123, 166, 166, 167, 167], "q = (1/2, 1/2, 0)": [-16, -16, 26, 26, 34, 34, 41, 41, 46, 46, 47, 47, 54, 54, 59, 59, 65, 65, 71, 71, 77, 77, 88, 88, 89, 89, 93, 93, 94, 94, 103, 103, 104, 104, 108, 108, 111, 111, 112, 112, 120, 120, 127, 127, 158, 158, 168, 168], "q = (1/2, 0, 1/2)": [-16, -16, 26, 26, 34, 34, 41, 41, 46, 46, 48, 48, 54, 54, 57, 57, 66, 66, 72, 72, 77, 77, 88, 88, 90, 90, 91, 91, 93, 93, 103, 103, 104, 104, 109, 109, 111, 111, 112, 112, 123, 123, 125, 125, 158, 158, 168, 168], "q = (1/2, 0, 0)": [13, 13, 16, 16, 33, 33, 35, 35, 38, 38, 41, 41, 48, 48, 50, 50, 54, 54, 58, 58, 63, 63, 66, 66, 82, 82, 92, 92, 106, 106, 107, 107, 108, 108, 110, 110, 112, 112, 113, 113, 119, 119, 138, 138, 154, 154, 162, 162]}, "dispersion_cm-1": {"(ζ, 0, 0)": {"ζ = 0": [-20, 0, 0, 0, 24, 26, 28, 28, 37, 37, 38, 38, 39, 45, 53, 53, 53, 56, 57, 62, 63, 66, 71, 73, 82, 94, 95, 101, 106, 106, 106, 108, 108, 108, 109, 110, 111, 111, 113, 114, 114, 120, 123, 146, 153, 155, 162, 163], "ζ = 1/4*": [5, 8, 16, 21, 24, 24, 31, 32, 36, 37, 39, 39, 45, 50, 50, 51, 54, 57, 58, 60, 63, 64, 68, 71, 82, 87, 95, 97, 106, 106, 106, 107, 108, 108, 110, 110, 111, 112, 113, 113, 114, 122, 128, 144, 154, 154, 162, 163], "ζ = 1/2": [13, 13, 16, 16, 33, 33, 35, 35, 38, 38, 41, 41, 48, 48, 50, 50, 54, 54, 58, 58, 63, 63, 66, 66, 82, 82, 92, 92, 106, 106, 107, 107, 108, 108, 110, 110, 112, 112, 113, 113, 119, 119, 138, 138, 154, 154, 162, 162]}, "(0, ζ, 0)": {"ζ = 0": [-33, -20, 0, 0, 0, 24, 27, 28, 28, 37, 37, 38, 38, 39, 45, 53, 53, 55, 56, 62, 64, 65, 71, 73, 82, 82, 94, 101, 106, 106, 107, 108, 108, 109, 110, 111, 111, 113, 113, 114, 120, 123, 126, 127, 153, 160, 162, 170], "ζ = 1/4*": [-36, -30, 13, 14, 28, 31, 33, 37, 38, 40, 44, 48, 50, 51, 54, 56, 58, 60, 63, 64, 69, 70, 72, 78, 82, 87, 94, 98, 100, 103, 104, 107, 108, 108, 108, 109, 111, 112, 113, 114, 122, 123, 124, 126, 157, 159, 164, 170], "ζ = 11/24*": [-37, -34, 20, 21, 28, 36, 37, 37, 40, 43, 44, 48, 53, 53, 57, 60, 69, 71, 72, 74, 77, 79, 84, 89, 90, 92, 93, 94, 98, 99, 99, 100, 107, 109, 109, 110, 110, 112, 113, 113, 114, 118, 124, 126, 158, 158, 167, 170], "ζ = 1/2": [-37, -34, 20, 21, 28, 36, 37, 37, 42, 43, 43, 48, 53, 53, 57, 60, 69, 71, 73, 73, 78, 80, 88, 88, 90, 91, 92, 93, 98, 98, 99, 100, 108, 108, 109, 110, 111, 112, 113, 113, 114, 117, 124, 126, 158, 158, 167, 170]}, "(0, 0, ζ)": {"ζ = 0": [-33, -20, 0, 0, 0, 24, 27, 28, 28, 37, 37, 38, 39, 39, 45, 53, 53, 54, 56, 62, 63, 65, 71, 73, 82, 82, 94, 101, 106, 106, 107, 108, 108, 109, 110, 111, 111, 113, 113, 114, 120, 123, 126, 127, 155, 159, 163, 169], "ζ = 1/4*": [-36, -31, 14, 17, 28, 33, 35, 35, 36, 41, 42, 45, 50, 54, 55, 56, 58, 60, 62, 64, 69, 72, 72, 77, 82, 86, 95, 98, 101, 102, 104, 107, 108, 108, 109, 109, 110, 111, 113, 114, 122, 124, 124, 126, 157, 158, 165, 169], "ζ = 3/8*": [-36, -34, 19, 23, 26, 33, 37, 37, 38, 43, 45, 46, 54, 55, 57, 60, 68, 68, 70, 72, 73, 73, 77, 85, 88, 91, 95, 96, 99, 100, 100, 102, 106, 108, 109, 110, 111, 111, 113, 113, 119, 120, 124, 125, 158, 158, 167, 169], "ζ = 1/2": [-36, -36, 24, 24, 29, 29, 37, 37, 43, 43, 45, 45, 55, 55, 57, 57, 70, 70, 73, 73, 79, 79, 88, 88, 91, 91, 92, 92, 98, 98, 99, 99, 109, 109, 110, 110, 111, 111, 113, 113, 115, 115, 125, 125, 158, 158, 168, 168]}}, "density_of_states": {"bin_width_cm-1": 10, "percent_of_modes": [0, 1, 3, 8, 7, 8, 9, 8, 7, 8, 12, 10, 6, 1, 0, 2, 6], "percent_imaginary": 3.8}, "mean_frequency_cm-1": null, "zero_point_energy_meV_per_atom": null, "vibrational_entropy_J_per_K_mol_atoms": null, "isochoric_heat_capacity_J_per_K_mol_atoms": null}, "ground_state": {"method": "r²SCAN+rVV10", "program": "our DFT code", "energy_above_hull_meV_per_atom": 91, "magnetic_order": "none"}, "notes_on_the_results": {"notes": ["There are imaginary modes at 7 of the 8 wavevectors that were calculated. The lowest calculated mode is 37i cm⁻¹ at q = (0, 1/2, 1/2). It has 56% of its kinetic energy on Ge and 36% on Te, and moves the atoms mostly along a. Ge moves furthest. So the crystal would distort at 0 K, unless zero-point motion prevents it. Heat can make such a structure stable, which harmonic phonons can't show.", "The sums over the modes don't count as values, since they need every mode to be real. With every imaginary mode, which is 3.8% of all, taken as a real one of the same size, the sums over the zone give a mean frequency of 84 cm⁻¹, a zero-point energy of 15.7 meV per atom, and at 298 K an entropy of 50.7 and a heat capacity of 24.5 J/(K·mol of atoms). The lowest gap in the spectrum runs from 146 to 153 cm⁻¹."]}, "run_times": {"this_property": ["Our DFT code, r²SCAN+rVV10 single point, 119 runs: from 12 s (16 atoms, 64 k-points) to 2.2 min (32 atoms, 32 k-points) on 16 vCPUs, summing to 2.1 h.", "Our DFT code, r²SCAN DFPT permittivity and Born charges with their ground state (16 atoms, 24 k-points, 96-point k-mesh for the density and further k-points of its own for the field's response): 3.7 min on 16 vCPUs (Intel Xeon).", "phonopy, phonon spectrum and thermal properties from given force constants (16 atoms): 7 s on 4 vCPUs (Intel Xeon).", "phonopy, phonon density of states from given force constants (16 atoms): 3 s on 4 vCPUs (Intel Xeon).", "phonopy, phonon dispersion from given force constants (16 atoms): 2 s on 4 vCPUs (Intel Xeon).", "Together these used 35 vCPU-hours."]}}